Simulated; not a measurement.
{"formula": "YPd2Sn4", "space_group": "Pnma", "property": "Mössbauer parameters", "of": {"nucleus": "119Sn"}, "method": {"name": "r²SCAN", "program": "dft", "known_error": "In our tests its isomer shifts missed 27 measured ones by 0.12 mm/s on average, and its splittings were typically a quarter off, and too large for tin(II)."}, "notes": ["The parameters are for atoms at rest. Velocities are for the γ ray of 23.87 keV. The splitting has the sign of eQVzz, for the excited level's tabulated quadrupole moment Q of −132 mb (Stone, IAEA, INDC(NDS)-0833, 2021). A site's number counts its element's sites in the structure's order.", "The isomer shift is against CaSnO₃ or SnO₂, from the density at the nucleus by a straight line that is fitted to the measured shifts of 27 sites. How well it ranks similar crystals hasn't been tested.", "Spin–orbit coupling is left out, which can move the gradients at and beside Sn. In our tests it moved some heavy elements' by next to nothing, and Bi's in Bi₂Se₃ by over half."], "values": {"sites": {"Sn1": {"isomer_shift_mm_per_s": 2.7, "quadrupole_splitting_mm_per_s": -0.33, "Vzz_1e21_V_per_m2": 3.85, "asymmetry": 0.52, "Vzz_axis": "at 89° to its shortest bond (to Pd)"}, "Sn2": {"isomer_shift_mm_per_s": 2.06, "quadrupole_splitting_mm_per_s": -1.5, "Vzz_1e21_V_per_m2": 17.4, "asymmetry": 0.47, "Vzz_axis": "at 90° to its shortest bond (to Pd)"}, "Sn3": {"isomer_shift_mm_per_s": 2.05, "quadrupole_splitting_mm_per_s": -0.94, "Vzz_1e21_V_per_m2": 11.3, "asymmetry": 0.08, "Vzz_axis": "at 43° to its shortest bond (to Pd)"}, "Sn4": {"isomer_shift_mm_per_s": 2.05, "quadrupole_splitting_mm_per_s": -1.2, "Vzz_1e21_V_per_m2": 14.5, "asymmetry": 0.04, "Vzz_axis": "at 87° to its shortest bond (to Pd)"}}, "mean_isomer_shift_mm_per_s": 2.22}, "structure": {"cell": {"a": 19.004, "b": 4.378, "c": 7.518}, "sites": [["Y", "4c", 0.1438, 0.25, 0.0363], ["Pd", "4c", 0.2153, 0.25, 0.5521], ["Pd", "4c", 0.4597, 0.25, 0.7438], ["Sn", "4c", 0.0654, 0.25, 0.4888], ["Sn", "4c", 0.3066, 0.25, 0.2576], ["Sn", "4c", 0.3181, 0.25, 0.8332], ["Sn", "4c", 0.4672, 0.25, 0.3731]], "relaxed_in": "r²SCAN", "starting_structure": "a calculated one from the Alexandria database"}, "ground_state": {"method": "r²SCAN", "program": "dft", "energy_above_hull_meV_per_atom": 52, "magnetic_order": "none"}, "notes_on_the_results": {"notes": ["By Löwdin's projections, Sn2's valence shell holds 1.43 s and 2.74 p electrons, of which the p orbital along the axis of Vzz holds 0.78 electrons, and the two across it 0.98 each on average; Sn3's valence shell holds 1.43 s and 2.70 p electrons, of which the p orbital along the axis of Vzz holds 0.80 electrons, and the two across it 0.95 each on average; Sn4's valence shell holds 1.44 s and 2.73 p electrons, of which the p orbital along the axis of Vzz holds 0.79 electrons, and the two across it 0.97 each on average. These counts move charge from anions to cations, so they compare only between sites with like neighbours, and to about 0.03 electron. In our tests an imbalance of under 0.2 electron followed the gradient poorly. In a few test crystals an s electron was worth about +3.6 mm/s of shift, and a p electron −0.4."]}, "run_times": {"this_property": ["r²SCAN single point with electric field gradients, 2 runs (28 atoms): 22 s (100 k-points) and 2.4 min (160 k-points) on 16 vCPUs (Intel Xeon).", "r²SCAN single point (28 atoms, 140 k-points): 52 s on 16 vCPUs (Intel Xeon).", "Together these used 57 vCPU-minutes."]}}